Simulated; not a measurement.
{"title": "On bare rutile TiO₂(110), one Ti atom takes 1 dmae", "sort": "removal by an acid", "process": "A model of a step in thermal atomic layer etching. Materials and reagents are varied systematically, so this pair needn't be a known or workable etch.", "surface": "bare rutile TiO₂(110). The reacting atom is one of the top Ti atoms, chosen for its low coordination. It starts with 5 O as neighbours.", "notation": "Each energy is that of its equation's right side less the left, so it's negative where energy is released. What isn't in square brackets is a gas. dmae is 2-dimethylaminoethoxide.", "series": [{"series": "On oxides, a metal atom takes 1 dmae", "what_changes": "the surface", "here": "bare rutile TiO₂(110)"}, {"series": "On the (110) face of a rutile dioxide, a metal atom takes 1 dmae", "what_changes": "the compound", "here": "TiO₂"}, {"series": "On bare rutile TiO₂(110), one Ti atom takes 1 of an anionic ligand", "what_changes": "the ligand", "here": "dmae"}, {"series": "On bare rutile TiO₂(110), one Ti atom takes one dmae after another", "what_changes": "their number", "here": 1}], "method": {"slab": "The slab was cut from the bulk crystal, with 3 trilayers, of which the lowest is held. Its back has split water, which stands in for the crystal below. For this record DFT relaxed all but the 54 held atoms of the slab's 126 (Ti₃₆H₁₂O₇₈), in a periodic cell of 10.97 by 10.97 Å at 72° (1.15 nm²) that is 30 Å high.", "dft": "Plane-wave PAW DFT in our DFT code, with a cutoff of 570 eV (around which the plane waves fade out), the Γ point alone, Gaussian smearing of 0.02 eV and a dipole correction. Each gas is one molecule in a box, at the same cutoff. Structures were converged on r²SCAN+rVV10's own forces, to 0.03 eV/Å unless a doubt says otherwise, by our optimiser, in which a learned potential only chooses the next point. Each energy is then a single point with a search for lower electronic states, magnetic ones included. The values in HSE06-D3(BJ), rev-vdW-DF2, RPBE and ωB97M-V are such single points on r²SCAN+rVV10's structures, and not those methods' own minima or saddles. RPBE has no dispersion term, so can put a state that dispersion binds, as it does a large adsorbed molecule, far too high.", "search": "Each changed surface was searched with the potential PET-MAD-S 1.6, learned from r²SCAN without spin, with D3(BJ) added, in 432 relaxations from random starts, short hot dynamics, ligands placed anew, hops of anions and hops of protons. Only forms in which every ligand is whole and bonded to the reacting atom, and no other metal atom has moved by over 1.6 Å, were counted. Those counts include a deeper search, from new starts and with more moves of anions, for the surface with 1 dmae on its Ti atom and 1 H on its O atoms. Molecules' shapes and spins were searched with the learned potential OrbMol-v2. DFT relaxed the lowest one or few of each, and its own lowest is given. A lower form may exist."}, "known_errors": ["This sort missed our check against whether acetylacetone etches oxide powders continuously, a little or not at all, which tests only an order. Over 9 cases, the energy of an atom's whole removal from one flat face in r²SCAN+rVV10 put 7 of 20 like pairs (35%) in the measured order, where the mark was 75% and chance gives 50%. So these energies alone don't tell which oxides an acid etches. No other acid was tested. Split afterwards, 4 of 6 pairs of one valence were right, but only 3 of the other 14. The likely reason is that these energies lack the entropy of the gas that is used up, and so favour a metal that takes more ligands.", "A search with twice the effort and another seed led DFT to a form of one of the changed surfaces over 0.1 eV lower in 11 of 46 repeated cases (by up to 1.33 eV). Those repeats were made without any deeper search. On halides, slabs with 1.5 to 2.1 times the atoms changed 12 cases' energies by 0.076 eV on average (2.1% of their mean size), and by at most 0.22. VASP, on the same structures and where it found the same total moments, changed 26 cases' energies by 0.035 eV on average (1.3% of their mean size), and by at most 0.18. A finer k-mesh changed 24 cases' energies by 0.007 eV on average (0.2% of their mean size), and by at most 0.08.", "With two or more ligands on the atom, one search alone can miss a far lower form. ", "Molecules and crystals passed our check of the changes between like cases, against measured or tabulated enthalpies, which include the vibrations that these energies lack. r²SCAN+rVV10's mean errors, with their shares of the enthalpies' mean size, were 0.17 eV (5%) for 19 sublimations of halides, 0.10 eV (9%) for 13 gaseous dimers and adducts, 0.31 eV (33%) for 9 gas reactions that each exchange two to four F for Cl (half of it from InF₃ alone) and 0.33 eV (35%) for 4 reactions that form gaseous acetylacetonates. In the first two groups its values mostly lie above the enthalpies. On r²SCAN+rVV10's structures the four shares were 4, 8, 50 and 52% in HSE06-D3(BJ); 11, 10, 39 and 46% in rev-vdW-DF2; 43, 42, 41 and 53% in RPBE; 4, 5, 35 and 24% in ωB97M-V.", "Energies are electronic ones, extrapolated to no smearing, with no zero-point, thermal or entropy terms and no spin–orbit coupling. They hold for this slab and coverage, and the slab's size wasn't varied for this case.", "These are differences between minima. No barrier was calculated, nor any decomposition of the ligands, and each gas is the one written molecule, though some would condense or form larger ones."], "doubts": ["Some of these results are doubtful; see the notes after them."], "values": [{"quantity": "energy to take up the last ligand from its acid", "definition": "[the starting surface] + Hdmae → [the surface with 1 dmae on its Ti atom and 1 H on its O atoms]", "eV": {"r²SCAN+rVV10": -2.29, "HSE06-D3(BJ)": -2.29, "rev-vdW-DF2": -1.93, "RPBE": -0.15, "ωB97M-V": -2.4}, "agreement": "The 4 methods with dispersion agree on the sign, and span 0.47 eV, or 21% of r²SCAN+rVV10's value. RPBE, without dispersion, has the same sign as r²SCAN+rVV10."}], "states": {"about": "All of these are r²SCAN+rVV10's, unless a key names another method. An atom's number is its place in the cell, and a bonded neighbour is any atom within about 1.3 times the sum of the covalent radii. A slab's gap and edges are those of the whole thin slab at its k-points, surface states and underside included, so they aren't the material's own. The dipole is the whole cell's, and is positive where its positive end is on top. Numbers differ from state to state. Positions are those of the reacting atom, its ligands and their bonded neighbours, or of the atoms around a vacancy, with the vacuum along +z.", "each": [{"state": "the starting surface", "formula": "Ti₃₆H₁₂O₇₈", "bonded_neighbours_Å": {"Ti98": "O86 1.79, O110 1.94, O109 1.94, O119 1.94, O118 1.94"}, "bonds_that_tie_it_to_the_surface_Å": {"Ti98": [1.79, 1.94, 1.94, 1.94, 1.94]}, "bader_charges_e": {"Ti98": 2.33}, "gap_eV": {"r²SCAN+rVV10": 2.27, "HSE06-D3(BJ)": 3.43}, "band_edges_from_the_vacuum_eV": {"r²SCAN+rVV10": {"highest_filled": -7.53, "lowest_empty": -5.26}, "HSE06-D3(BJ)": {"highest_filled": -8.27, "lowest_empty": -4.84}}, "dipole_e_Å": -0.52, "positions_Å": "O86 2.40 1.74 12.84; Ti98 2.40 1.73 14.64; O109 0.49 1.84 14.97; O110 2.87 3.58 14.97; O118 1.93 -0.13 14.95; O119 4.31 1.62 14.95"}, {"state": "the surface with 1 dmae on its Ti atom and 1 H on its O atoms", "formula": "Ti₃₆C₄H₂₃NO₇₉", "other_starts_relaxed_by_dft_lie_higher_by_eV": [0.03, 0.06, 0.07], "bonded_neighbours_Å": {"Ti98": "O127 1.79, O110 1.96, O119 1.96, O118 1.97, O109 2.00, O86 2.18", "H143": "O122 0.97"}, "bonds_that_tie_it_to_the_surface_Å": {"Ti98": [1.96, 1.96, 1.97, 2.0, 2.18]}, "ligands'_bonds_to_metal_atoms_Å": ["dmae: O127–Ti98 1.79, N130–Ti97 2.53"], "rise_from_its_starting_place_Å": 0.42, "bader_charges_e": {"Ti98": 2.36, "O127": -1.13, "N130": -1.05, "sum over the ligands": -0.4}, "gap_eV": {"r²SCAN+rVV10": 2.25, "HSE06-D3(BJ)": 3.41}, "band_edges_from_the_vacuum_eV": {"r²SCAN+rVV10": {"highest_filled": -6.35, "lowest_empty": -4.1}, "HSE06-D3(BJ)": {"highest_filled": -7.11, "lowest_empty": -3.7}}, "dipole_e_Å": 0.23, "positions_Å": "O86 2.40 1.74 12.87; Ti97 0.05 -0.02 14.81; Ti98 2.41 1.75 15.05; O109 0.42 1.85 14.89; O110 2.89 3.64 14.90; O118 1.93 -0.15 14.90; O119 4.36 1.64 14.90; O122 0.52 4.30 16.12; O127 2.31 1.78 16.84; C128 2.18 1.08 18.05; C129 1.40 -0.22 17.95; N130 0.04 -0.13 17.35; C131 -0.67 -1.37 17.74; C132 -0.69 0.98 17.97; H133 3.18 0.82 18.42; H134 1.72 1.75 18.78; H135 1.30 -0.58 18.99; H136 1.96 -0.97 17.40; H137 -0.77 -1.40 18.83; H138 -0.13 -2.25 17.40; H139 -1.67 -1.36 17.31; H140 -1.73 0.95 17.67; H141 -0.63 0.90 19.07; H142 -0.29 1.94 17.66; H143 1.00 3.70 16.71"}, {"state": "Hdmae", "formula": "C₄H₁₁NO", "bonded_neighbours_Å": {"H1": "O2 0.97"}, "bader_charges_e": {"H1": 0.57, "O2": -1.14, "N5": -1.05}}]}, "notes_on_the_results": {"doubts": ["Binding on this face swings with the number of layers. On the bare slab, split water is bound about 0.1 eV (8%) more strongly than the mean for six and seven layers, and NH₃ within 2% of it. The slab's highest filled level lies in its lower half, about 0.3 eV inside the upper half's gap."]}, "run_times": ["r²SCAN+rVV10 relaxation in our DFT code, with the learned potential PET-MAD choosing the steps, 5 runs (126 to 143 atoms): 57 to 180 s each on 16 vCPUs (AMD EPYC, Intel Xeon).", "r²SCAN+rVV10 single point in our DFT code, with a search for lower electronic states, 5 runs (126 to 143 atoms): 87 to 429 s each on 16 vCPUs (AMD EPYC, Intel Xeon, Intel Xeon 6975P-C).", "search for low forms with the learned potential PET-MAD and D3(BJ), 4 runs (129 to 143 atoms): 1,564 to 6,318 s each on 16 vCPUs (AMD EPYC, Intel Xeon).", "search for low forms with the learned potential PET-MAD and D3(BJ) (126 atoms): 2,694 s on 32 vCPUs (AMD EPYC).", "rev-vdW-DF2 single point in our DFT code, with a search for lower electronic states, 2 runs (126 to 143 atoms): 41 to 76 s each on 16 vCPUs (AMD EPYC, Intel Xeon).", "RPBE single point in our DFT code, with a search for lower electronic states, 2 runs (126 to 143 atoms): 26 to 73 s each on 16 vCPUs (AMD EPYC, Intel Xeon).", "HSE06-D3(BJ) single point in our DFT code, with a search for lower electronic states (126 atoms): 19 s on one H200.", "ωB97M-V single point in our DFT code, with a search for lower electronic states, 2 runs (126 to 143 atoms): 35 to 38 s each on one H100.", "HSE06-D3(BJ) single point in our DFT code, with a search for lower electronic states (143 atoms): 19 s on one H100.", "search for a molecule's low forms with the learned potential OrbMol-v2 (17 atoms): 43 s on 8 vCPUs (AMD EPYC).", "r²SCAN+rVV10 relaxation of a molecule in our DFT code, with the learned potential OrbMol-v2 choosing the steps (17 atoms): 22 s on 16 vCPUs (AMD EPYC).", "r²SCAN+rVV10 single point of a molecule in our DFT code, with a search for lower electronic states (17 atoms): 51 s on 8 vCPUs (AMD EPYC).", "rev-vdW-DF2 single point of a molecule in our DFT code, with a search for lower electronic states (17 atoms): 31 s on 8 vCPUs (AMD EPYC).", "RPBE single point of a molecule in our DFT code, with a search for lower electronic states (17 atoms): 18 s on 8 vCPUs (AMD EPYC).", "HSE06-D3(BJ) single point of a molecule in our DFT code, with a search for lower electronic states (17 atoms): 17 s on one H200.", "ωB97M-V single point of a molecule in our DFT code, with a search for lower electronic states (17 atoms): 19 s on one H200."]}